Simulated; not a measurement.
{"formula": "CsRbSnSe2S", "space_group": "C2/m", "property": "refractive index and optical absorption", "method": {"name": "r²SCAN+rVV10 by independent particles, moved to HSE06's gap, without excitons, local fields, phonons or spin–orbit coupling", "program": "dft", "known_error": "In our tests on 54 crystals with direct gaps over 1.2 eV, it missed the refractive index measured below the gap by 3% on average, while Abbe numbers were about a quarter too high, and absorption near the edge was often only half the measured."}, "notes": ["The onsets share the error of HSE06's gap. In our tests on 150 semiconductors to which it gave 1 to 4 eV, HSE06 missed the measured gap by 0.3 eV on average, and was up to about 1 eV too narrow in ionic ones.", "The remaining notes are on the crystal's structure and ground state.", "The gap in r²SCAN+rVV10 is typically 20 to 30% too narrow, by our tests."], "structure": {"cell": {"a": 14.532, "b": 7.228, "c": 10.459, "beta": 127.46}, "sites": [["Cs", "4i", 0.2021, 0, 0.8255], ["Rb", "4i", 0.4176, 0, 0.645], ["Sn", "4i", 0.1237, 0, 0.1922], ["Se", "4i", 0.1157, 0, 0.4208], ["Se", "4i", 0.3144, 0, 0.2473], ["S", "4g", 0, 0.2517, 0]], "relaxed_in": "r²SCAN+rVV10", "starting_structure": "a calculated one from the Open Quantum Materials Database"}, "values": {"refractive_index_at_long_wavelengths": 2.04, "electronic_permittivity": 4.17, "refractive_index_at_589_nm": 2.15, "refractive_index_at_589_nm_by_polarisation": {"along b": 2.02, "at 63° from c": 2.17, "at 26° from a": 2.24}, "birefringence_at_long_wavelengths": 0.179, "birefringence_at_589_nm": 0.222, "abbe_number": 13, "onset_of_direct_absorption_at_1_per_μm_eV": 3.14, "onset_above_band_gap_eV": 0.22, "onset_of_direct_absorption_at_10_per_μm_eV": 3.58, "direct_absorption_at_589_nm_per_μm": 0, "efficiency_of_an_ideal_solar_cell_0.5_μm_thick_by_direct_absorption_percent": 3.0}, "ground_state": {"method": "r²SCAN+rVV10", "program": "dft", "energy_above_hull_meV_per_atom": 0, "magnetic_order": "none"}, "notes_on_the_results": {"notes": ["Every transition is moved up by 0.60 eV, which makes the least direct gap 2.96 eV, as in HSE06. The band gap in HSE06 is 2.92 eV, and without phonons nothing is absorbed between the two.", "The transition across r²SCAN+rVV10's least direct gap, at Γ, is forbidden or nearly so: its Kane energy 2|p|²/m is under 0.01 eV. The first transition at that point whose mean Kane energy is 1 eV or more lies 0.16 eV higher.", "Some polarisation reaches 1 per μm at 3.12 eV, and at 3.23 eV all of them do, a spread of 0.11 eV. The first polarisation lies along b and the last at 11° from c, 90° apart.", "Up to 10 eV, the mean ε₂, smoothed by 0.1 eV, has peaks of 3.5 at 4.5 eV, 6.1 at 5.7 eV, 7.2 at 6.6 eV and 6.4 at 7.6 eV.", "Sunlight (AM1.5G) offers 2.3 mA/cm² above the band gap of 2.92 eV, of which a film 500 nm thick on a mirror, with no reflection at its front, absorbs 1.2. With only the radiative loss of a perfect absorber with that gap, a film's efficiency would be 3.0%."]}, "run_times": {"this_property": ["HSE06 single point with band energies (12 atoms, 30 k-points, bands at 4 k-points): 21 s on 16 vCPUs (AMD EPYC).", "r²SCAN+rVV10 single point with independent-particle optics (12 atoms, 45 k-points, 144 bands, k·p interpolation between the k-points): 3.1 min on 4 vCPUs (Intel Xeon).", "r²SCAN+rVV10 single point with independent-particle optics (12 atoms, 45 k-points, 1 k-point for the optics, 26 empty bands): 73 s on 4 vCPUs (Intel Xeon).", "Together these used 23 vCPU-minutes."]}}